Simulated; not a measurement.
{"formula": "TaTe4", "space_group": "P4/ncc", "property": "electric field gradients and quadrupole couplings", "method": {"name": "r²SCAN+rVV10", "program": "dft", "known_error": "In our tests on 74 crystals, 83 quadrupole couplings of various elements lay typically 10% from the measured ones, and within 25% four times in five, though small ones can be far off."}, "notes": ["The gradients are for atoms at rest. Vzz is the tensor's principal value of largest size. A coupling is the size of eQVzz/h, for the isotope's tabulated quadrupole moment Q (Stone, IAEA, INDC(NDS)-0833, 2021). A site's number counts its element's sites in the structure's order.", "Spin–orbit coupling is left out, which can move the gradients at and beside Ta and Te. In our tests it moved some heavy elements' by next to nothing, and Bi's in Bi₂Se₃ by over half."], "caution": "Some of these results are doubtful; see the notes after them.", "structure": {"origin_choice": 2, "cell": {"a": 9.272, "c": 20.661}, "sites": [["Ta", "4c", 0.25, 0.25, 0.0684], ["Ta", "4c", 0.25, 0.25, 0.2642], ["Ta", "4c", 0.25, 0.25, 0.4152], ["Te", "16g", 0.0062, 0.1652, 0.3354], ["Te", "16g", 0.0112, 0.1572, 0.9967], ["Te", "16g", 0.0355, 0.1533, 0.6662]], "relaxed_in": "r²SCAN+rVV10", "starting_structure": "a calculated one from the Materials Project"}, "values": {"sites": {"Ta1": {"Vzz_1e21_V_per_m2": -2.41, "asymmetry": 0.0, "Vzz_axis": "along c", "isotope": "181Ta", "quadrupole_coupling_size_MHz": 185, "highest_NQR_line_MHz": 39.6}, "Ta2": {"Vzz_1e21_V_per_m2": -4.53, "asymmetry": 0.0, "Vzz_axis": "along c (towards a neighbouring Ta)", "isotope": "181Ta", "quadrupole_coupling_size_MHz": 348, "highest_NQR_line_MHz": 74.5}, "Ta3": {"Vzz_1e21_V_per_m2": -19.7, "asymmetry": 0.0, "Vzz_axis": "along c (towards a neighbouring Ta)", "isotope": "181Ta", "quadrupole_coupling_size_MHz": 1513, "highest_NQR_line_MHz": 324}, "Te1": {"Vzz_1e21_V_per_m2": 36.9, "asymmetry": 0.39}, "Te2": {"Vzz_1e21_V_per_m2": 45.0, "asymmetry": 0.36}, "Te3": {"Vzz_1e21_V_per_m2": 46.8, "asymmetry": 0.26}}}, "ground_state": {"method": "r²SCAN+rVV10", "program": "dft", "energy_above_hull_meV_per_atom": 0, "magnetic_order": "none"}, "notes_on_the_results": {"notes": ["By Löwdin's projections, Ta1's d orbitals hold 4.13 electrons, and dxy + dx²−y² − (dxz + dyz)/2 − dz² is −0.04, with z along the axis of Vzz; Ta2's d orbitals hold 4.11 electrons, and dxy + dx²−y² − (dxz + dyz)/2 − dz² is −0.08, with z along the axis of Vzz; Ta3's d orbitals hold 4.16 electrons, and dxy + dx²−y² − (dxz + dyz)/2 − dz² is −0.31, with z along the axis of Vzz. These counts move charge from anions to cations, so they compare only between sites with like neighbours, and to about 0.03 electron. A positive imbalance makes Vzz more positive, but uneven p orbitals, which aren't counted, often outweigh it.", "At Te1, Te2 and Te3, a coarser mesh of k-points may change the gradient by up to a quarter, or by 0.04 × 10²¹ V/m² where it is small."]}, "run_times": {"this_property": ["r²SCAN+rVV10 single point with electric field gradients, 2 runs (60 atoms): 81 s (32 k-points) and 2.2 min (64 k-points) on 16 vCPUs (AMD EPYC).", "r²SCAN+rVV10 single point (60 atoms, 64 k-points): 4.0 min on 16 vCPUs (AMD EPYC).", "Together these used 2.0 vCPU-hours."]}}